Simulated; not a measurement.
{"series": "The ions of MoOSₙ, in the gas", "what_changes": "the number of S ligands, n", "about": "These values are gathered from the members' own records, and the series may have further members that aren't given here. A pair of members is compared in the methods that have both. The methods disagree on it if two put it in opposite orders, each by more than any stated margin, and it's otherwise too close to tell if one is within that margin. Signs are counted likewise. A percentage is null where the mean size is within the margin. Agreement between methods doesn't show that they're right.", "quantities": [{"quantity": "the vertical ionisation energy, in eV", "methods_and_checks": ["Single points in PySCF, in a triple-zeta basis with diffuse functions (quadruple zeta for CCSD(T)), on ωB97X-D3(BJ) structures, with a shared spin–orbit shift and, unless the value is vertical, zero-point energy. A member may never have been made. The check that follows covers only the members that are marked as within it. On 24 measured vertical ionisation energies of transition metals' compounds (d⁰ and d¹⁰ halides and oxides, metallocenes and two carbonyls), ωB97M-V is off by a mean of 0.22 eV (2.3%), which passes the limit of 5% that was set beforehand, as do its trends."], "members": [{"member": "MoO", "note": "In the reference determinant of B2GP-PLYP-D3(BJ), MoO⁺ at the neutral's structure is a mixture of spins (⟨S²⟩ is 4.06, against 3.75 for a pure quartet), which makes B2GP-PLYP-D3(BJ) less sure.", "ωB97M-V": 7.65, "PBE0-D3(BJ)": 7.73, "r²SCAN-D4": 7.72, "B2GP-PLYP-D3(BJ)": 7.6, "CCSD(T)": 7.46}, {"member": "MoOS", "note": "In the reference determinant of CCSD(T), MoOS⁺ at the neutral's structure is a mixture of spins (⟨S²⟩ is 1.18, against 0.75 for a pure doublet), which makes CCSD(T) and B2GP-PLYP-D3(BJ) less sure.", "ωB97M-V": 8.5, "PBE0-D3(BJ)": 8.54, "r²SCAN-D4": 8.47, "B2GP-PLYP-D3(BJ)": 8.8, "CCSD(T)": 8.35}, {"member": "MoOS2", "note": "In the reference determinant of CCSD(T), MoOS2⁺ at the neutral's structure is a mixture of spins (⟨S²⟩ is 0.95, against 0.75 for a pure doublet), which makes CCSD(T) and B2GP-PLYP-D3(BJ) less sure.", "ωB97M-V": 9.31, "PBE0-D3(BJ)": 9.25, "r²SCAN-D4": 9.21, "B2GP-PLYP-D3(BJ)": 9.62, "CCSD(T)": 9.35}], "agreement": {"margin": 0.05, "all methods": {"on_each_member's_sign": {"agree": 3, "disagree": 0}, "on_each_pair's_order": {"agree": 3, "disagree": 0}}, "PBE0-D3(BJ) against ωB97M-V": {"on_each_member's_sign": {"agree": 3, "disagree": 0}, "on_each_pair's_order": {"agree": 3, "disagree": 0}, "mean_difference": 0.02, "mean_absolute_difference_as_percent_of_the_mean_size": 0.7, "mean_absolute_difference_in_changes_between_members_as_percent_of_their_mean_size": 8.4}, "r²SCAN-D4 against ωB97M-V": {"on_each_member's_sign": {"agree": 3, "disagree": 0}, "on_each_pair's_order": {"agree": 3, "disagree": 0}, "mean_difference": -0.02, "mean_absolute_difference_as_percent_of_the_mean_size": 0.8, "mean_absolute_difference_in_changes_between_members_as_percent_of_their_mean_size": 10.2}, "B2GP-PLYP-D3(BJ) against ωB97M-V": {"on_each_member's_sign": {"agree": 3, "disagree": 0}, "on_each_pair's_order": {"agree": 3, "disagree": 0}, "mean_difference": 0.187, "mean_absolute_difference_as_percent_of_the_mean_size": 2.6, "mean_absolute_difference_in_changes_between_members_as_percent_of_their_mean_size": 21.7}, "CCSD(T) against ωB97M-V": {"on_each_member's_sign": {"agree": 3, "disagree": 0}, "on_each_pair's_order": {"agree": 3, "disagree": 0}, "mean_difference": -0.1, "mean_absolute_difference_as_percent_of_the_mean_size": 1.5, "mean_absolute_difference_in_changes_between_members_as_percent_of_their_mean_size": 13.9}}}, {"quantity": "the adiabatic ionisation energy, in eV", "methods_and_checks": ["Single points in PySCF, in a triple-zeta basis with diffuse functions (quadruple zeta for CCSD(T)), on ωB97X-D3(BJ) structures, with a shared spin–orbit shift and, unless the value is vertical, zero-point energy. A member may never have been made. Each ion has the lowest form that any start reached. Other isomers weren't searched for, and may lie lower. The check that follows covers only the members that are marked as within it. On 23 measured adiabatic ionisation energies of transition metals' compounds (small oxides, carbonyls, Cp compounds and three monofluorides), ωB97M-V is off by a mean of 0.22 eV (2.9%), which passes the limit of 5% that was set beforehand, as do its trends."], "members": [{"member": "MoO", "note": "It's within the check. The methods disagree on the spin of MoO⁺: the doublet is lower in ωB97M-V, by up to 0.10 eV. The relaxed MoO⁺ is taken as the quartet in every method.", "ωB97M-V": 7.53, "PBE0-D3(BJ)": 7.63, "r²SCAN-D4": 7.67, "B2GP-PLYP-D3(BJ)": 7.39, "CCSD(T)": 7.41}, {"member": "MoOS", "note": "In the reference determinant of CCSD(T), MoOS⁺ is a mixture of spins (⟨S²⟩ is 0.98, against 0.75 for a pure doublet), which makes CCSD(T) less sure.", "ωB97M-V": 8.34, "PBE0-D3(BJ)": 8.38, "r²SCAN-D4": 8.34, "B2GP-PLYP-D3(BJ)": 8.07, "CCSD(T)": 8.2}, {"member": "MoOS2", "note": "MoOS2⁺ has 1 new S–S contact at a bonding distance (2.00 Å). So this value isn't comparable with an intact ion's. ωB97M-V is 0.56 eV from CCSD(T) for this value, so the main value is unsure. In ωB97M-V, MoOS2⁺ is a mixture of spins (⟨S²⟩ is 1.18, against 0.75 for a pure doublet), and no energy is corrected for that.", "ωB97M-V": 8.13, "PBE0-D3(BJ)": 8.23, "r²SCAN-D4": 8.52, "B2GP-PLYP-D3(BJ)": 9.06, "CCSD(T)": 8.69}], "agreement": {"margin": 0.05, "all methods": {"on_each_member's_sign": {"agree": 3, "disagree": 0}, "on_each_pair's_order": {"agree": 2, "disagree": 1}}, "PBE0-D3(BJ) against ωB97M-V": {"on_each_member's_sign": {"agree": 3, "disagree": 0}, "on_each_pair's_order": {"agree": 3, "disagree": 0}, "mean_difference": 0.08, "mean_absolute_difference_as_percent_of_the_mean_size": 1.0, "mean_absolute_difference_in_changes_between_members_as_percent_of_their_mean_size": 7.4}, "r²SCAN-D4 against ωB97M-V": {"on_each_member's_sign": {"agree": 3, "disagree": 0}, "on_each_pair's_order": {"agree": 2, "disagree": 1}, "mean_difference": 0.177, "mean_absolute_difference_as_percent_of_the_mean_size": 2.2, "mean_absolute_difference_in_changes_between_members_as_percent_of_their_mean_size": 48.1}, "B2GP-PLYP-D3(BJ) against ωB97M-V": {"on_each_member's_sign": {"agree": 3, "disagree": 0}, "on_each_pair's_order": {"agree": 2, "disagree": 1}, "mean_difference": 0.173, "mean_absolute_difference_as_percent_of_the_mean_size": 5.6, "mean_absolute_difference_in_changes_between_members_as_percent_of_their_mean_size": 148.1}, "CCSD(T) against ωB97M-V": {"on_each_member's_sign": {"agree": 3, "disagree": 0}, "on_each_pair's_order": {"agree": 2, "disagree": 1}, "mean_difference": 0.1, "mean_absolute_difference_as_percent_of_the_mean_size": 3.4, "mean_absolute_difference_in_changes_between_members_as_percent_of_their_mean_size": 86.4}}}, {"quantity": "the adiabatic electron affinity, in eV", "methods_and_checks": ["Single points in PySCF, in a triple-zeta basis with diffuse functions (quadruple zeta for CCSD(T)), on ωB97X-D3(BJ) structures, with a shared spin–orbit shift and, unless the value is vertical, zero-point energy. A member may never have been made. Each ion has the lowest form that any start reached. Other isomers weren't searched for, and may lie lower. The check that follows covers only the members that are marked as within it. On 36 measured adiabatic electron affinities of transition metals' compounds (mostly oxides and carbonyls, with only two halides), ωB97M-V is off by a mean of 0.20 eV (9.8%), which passes the limit of 12% that was set beforehand, as do its trends."], "members": [{"member": "MoO", "note": "It's within the check. The methods disagree on the spin of MoO⁻: the sextet is lower in PBE0-D3(BJ) and r²SCAN-D4, by up to 0.23 eV. The relaxed MoO⁻ is taken as the quartet in every method.", "ωB97M-V": 1.18, "PBE0-D3(BJ)": 0.92, "r²SCAN-D4": 0.88, "B2GP-PLYP-D3(BJ)": 1.05, "CCSD(T)": 1.24}, {"member": "MoOS", "ωB97M-V": 2.42, "PBE0-D3(BJ)": 2.37, "r²SCAN-D4": 2.3, "B2GP-PLYP-D3(BJ)": 2.17, "CCSD(T)": 2.36}, {"member": "MoOS2", "ωB97M-V": 3.66, "PBE0-D3(BJ)": 3.53, "r²SCAN-D4": 3.44, "B2GP-PLYP-D3(BJ)": 3.17, "CCSD(T)": 3.46}], "agreement": {"margin": 0.05, "all methods": {"on_each_member's_sign": {"agree": 3, "disagree": 0}, "on_each_pair's_order": {"agree": 3, "disagree": 0}}, "PBE0-D3(BJ) against ωB97M-V": {"on_each_member's_sign": {"agree": 3, "disagree": 0}, "on_each_pair's_order": {"agree": 3, "disagree": 0}, "mean_difference": -0.147, "mean_absolute_difference_as_percent_of_the_mean_size": 6.1, "mean_absolute_difference_in_changes_between_members_as_percent_of_their_mean_size": 8.5}, "r²SCAN-D4 against ωB97M-V": {"on_each_member's_sign": {"agree": 3, "disagree": 0}, "on_each_pair's_order": {"agree": 3, "disagree": 0}, "mean_difference": -0.213, "mean_absolute_difference_as_percent_of_the_mean_size": 8.8, "mean_absolute_difference_in_changes_between_members_as_percent_of_their_mean_size": 7.3}, "B2GP-PLYP-D3(BJ) against ωB97M-V": {"on_each_member's_sign": {"agree": 3, "disagree": 0}, "on_each_pair's_order": {"agree": 3, "disagree": 0}, "mean_difference": -0.29, "mean_absolute_difference_as_percent_of_the_mean_size": 12.0, "mean_absolute_difference_in_changes_between_members_as_percent_of_their_mean_size": 14.5}, "CCSD(T) against ωB97M-V": {"on_each_member's_sign": {"agree": 3, "disagree": 0}, "on_each_pair's_order": {"agree": 3, "disagree": 0}, "mean_difference": -0.0667, "mean_absolute_difference_as_percent_of_the_mean_size": 4.4, "mean_absolute_difference_in_changes_between_members_as_percent_of_their_mean_size": 10.5}}}, {"quantity": "the peak of the total cross section for ionisation by electrons, in Å²", "methods_and_checks": ["The binary-encounter-Bethe (BEB) model, on PySCF's Hartree–Fock orbitals with its threshold moved to DFT's ionisation energy, or on G₀W₀'s levels from ωB97X-D3(BJ). Both have core potentials beyond Ne. On 1 measured peak cross section of a transition metal's compound, BEB on Hartree–Fock's levels is off by 0.30 Å² (2.0%), but that is too few to judge."], "members": [{"member": "MoO", "BEB on Hartree–Fock's levels": 6.78, "BEB on G₀W₀'s levels": 7.77}, {"member": "MoOS", "note": "Hartree–Fock's electronic state is only partly like DFT's, so the sum on its levels is rougher than usual.", "BEB on Hartree–Fock's levels": 9.36, "BEB on G₀W₀'s levels": 11.3}, {"member": "MoOS2", "BEB on Hartree–Fock's levels": 12.6, "BEB on G₀W₀'s levels": 14.4}], "agreement": {"BEB on G₀W₀'s levels against BEB on Hartree–Fock's levels": {"on_each_member's_sign": {"agree": 3, "disagree": 0}, "on_each_pair's_order": {"agree": 3, "disagree": 0}, "mean_difference": 1.58, "mean_absolute_difference_as_percent_of_the_mean_size": 16.5, "mean_absolute_difference_in_changes_between_members_as_percent_of_their_mean_size": 16.3}}}, {"quantity": "the mean static electronic polarisability, in Å³", "methods_and_checks": ["ωB97M-V without its VV10 term, in PySCF, with all electrons in x2c-TZVPPall and diffuse functions. The polarisability is the electronic part alone, from the dipole in small static fields. The check that follows covers only the members that are marked as within it. On 16 measured polarisabilities (of hydrides, halides, three metallocenes and OsO4), ωB97M-V is off by a mean of 0.31 Å³ (3.6%), which passes the limit of 6% that was set beforehand, as do its trends."], "members": [{"member": "MoO", "ωB97M-V": 10.3}, {"member": "MoOS", "ωB97M-V": 10.6}, {"member": "MoOS2", "ωB97M-V": 13.0}]}]}